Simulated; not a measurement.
{"reaction": "CoCp(chd) + NH3 → Co(NH2)(chd) + CpH", "what": "Exchange of Cp in (1,3-cyclohexadiene)(cyclopentadienyl)cobalt with NH3, in the gas", "ligands": {"Cp": "cyclopentadienyl", "chd": "1,3-cyclohexadiene", "NH2": "amido"}, "about": "Each species is calculated as one uncharged molecule in vacuum, in its lowest form found, whatever its form in a real solid, liquid or vapour. Molecules are chosen to fill series, and some have never been made.", "series": ["Exchange of Cp in MCp(chd) with NH3, in the gas", "Exchange of X in Co(chd)X with NH3, in the gas"], "method": {"program": "The DFT code, in Gaussian basis sets, with all electrons and scalar relativity (X2C).", "structures": "Shapes, conformers and spins were searched with the learned potential OrbMol-v2. The lowest few of each spin were then relaxed in PBE0-D3(BJ), which also gave the harmonic vibrations. That used x2c-TZVPPall on C and H, and the energies' basis on other atoms.", "energies": "Single points on those structures, each with a search for lower electronic states, in x2c-TZVPPall (quadruple zeta from K on) with added diffuse functions, and with no counterpoise correction. Open shells are unrestricted, and so is a singlet where that lowers it. Each species has the spin that is lowest in ωB97M-V, which is the main method. ωB97M(2) is a double hybrid. Its second-order term can fail badly for a partly filled d shell, above all in the first row.", "CCSD(T)": "On restricted Hartree–Fock orbitals, in x2c-TZVPPall, plus MP2's change on going to x2c-QZVPPall with added diffuse functions. Hf to Hg instead have cc-pwCVTZ-PP and cc-pwCVQZ-PP, with core potentials. The valence is correlated, with any shells just under it, and the rest is frozen. It isn't extrapolated to a complete basis.", "thermal_terms": "An ideal gas at 1 bar, of rigid rotors with PBE0-D3(BJ)'s unscaled harmonic vibrations. The entropy of modes under about 100 cm⁻¹ is damped by Grimme's formula. Only one conformer counts, so entropies and free energies of floppy molecules are rough. All the methods share these terms, and the spin–orbit shift.", "charges_and_bond_orders": "Intrinsic charges and spin populations come from the DFT code's own form of intrinsic atomic orbitals, and bond orders are Wiberg–Mayer indices in similar orbitals.", "spin_orbit_coupling": "Only degenerate radicals' first-order lowering is counted, from their PBE0 orbitals, or for a free atom from the DFT code's built-in PBE atom."}, "check_against_measurements": "This reaction counts as unchecked, as the check had too few cases like it. On 30 measured exchange enthalpies (nearly all the mean, per ligand, of replacing all of a centre's halides, methyls or hydrides with HF or water), ωB97M-V is off by a mean of 5 kJ/mol (11%), and passes the marks that were set beforehand.", "check_of_the_search": "Of 139 random reactions that were searched again, with 2.5 times the effort and other random starts, 0 of 263 species and 2 of 32 saddles came out over 4 kJ/mol lower. The largest fall in a barrier was 41 kJ/mol (13%). The reaction enthalpies moved by a mean of 0.1 kJ/mol (0.04%). That leaves out 1 whose repeat hadn't ended.", "doubts": ["Some of these results are doubtful; see the notes after them."], "products_less_reactants": {"enthalpy_at_298_K_kJ_per_mol": {"ωB97M-V": 166.7, "PBE0-D3(BJ)": 164.1, "r²SCAN-D4": 206.9, "ωB97M(2)": 367.4, "CCSD(T)": 242.4}, "agreement": "The 5 values agree on its sign. They span 203 kJ/mol, or 122% of ωB97M-V's.", "its_parts_kJ_per_mol": {"ωB97M-V electronic energy": 174.2, "spin–orbit shift": 0.0, "PBE0-D3(BJ) zero-point energy": -8.2, "heating to 298 K": 0.6}, "PBE0-D3(BJ)_entropy_at_298_K_J_per_mol_K": 63, "ωB97M-V_Gibbs_energy_at_1_bar_kJ_per_mol": {"298 K": 148, "500 K": 134, "700 K": 120}, "D3(BJ)_dispersion's_part_of_PBE0's_value_kJ_per_mol": 12.0}, "barrier": {"path": "One step, in the reactant's spin, in which one molecule of the co-reactant binds to the centre, and passes a hydrogen to the leaving ligand's donor atom. No other mechanism was searched, and one may be faster. No saddle in the product's spin was searched, nor the crossing to it, so the real rate may be higher or lower by powers of ten. Any complex of the two reactants isn't calculated here. Where a Lewis acid meets a base such as NH3 or H2O, the barrier from their complex can be higher by 100 kJ/mol or more.", "search": "It's the lowest found in 24 tries with the learned potential OrbMol-v2, refined in PBE0-D3(BJ). Only the potential's own saddle, which lies close by, was followed downhill to both sides.", "check_against_measurements": "This kind of step is unchecked, as the check had no such case. A check on 9 measured activation energies (of β-hydride elimination from alkyls of B, Al and Ga, and of the decay of SiH4, Si2H6 and GeH4) missed its marks, as only 5 gave a saddle in PBE0. With ωB97M-V added for such saddles, 9 of the same cases give one, and ωB97M-V is off by a mean of 10 kJ/mol (6.3%), and most on Si2H6, whose saddle lies under its products. Its changes between like molecules are 83% off, and too few are clear for a verdict.", "notes": ["The saddle is a singlet, and leads to products of that spin or to their complex. Reaching the triplet product needs a change of spin, and a saddle in that spin may lie lower."], "from_the_separate_reactants_to_the_saddle_without_tunnelling": {"enthalpy_at_298_K_kJ_per_mol": {"ωB97M-V": 194.7, "PBE0-D3(BJ)": 178.6, "r²SCAN-D4": 176.1, "ωB97M(2)": 280.2, "CCSD(T)": 212.7}, "agreement": "The 5 values agree on its sign. They span 104 kJ/mol, or 53% of ωB97M-V's.", "its_parts_kJ_per_mol": {"ωB97M-V electronic energy": 205.2, "spin–orbit shift": 0.0, "PBE0-D3(BJ) zero-point energy": -7.9, "heating to 298 K": -2.6}, "PBE0-D3(BJ)_entropy_at_298_K_J_per_mol_K": -143, "ωB97M-V_Gibbs_energy_at_1_bar_kJ_per_mol": {"298 K": 237, "500 K": 267, "700 K": 297}, "D3(BJ)_dispersion's_part_of_PBE0's_value_kJ_per_mol": -12.6}, "saddle_in_PBE0-D3(BJ)": {"imaginary_wavenumber_cm⁻¹": 562, "breaking": [{"bond": "N–H", "length_Å": 1.599, "order": 0.25}, {"bond": "Co–C", "length_Å": 3.031, "order": 0.02}], "forming": [{"bond": "C–H", "length_Å": 1.211, "order": 0.6}, {"bond": "Co–N", "length_Å": 1.892, "order": 0.5}], "moving_hydrogen's_intrinsic_charge_e": 0.24, "centre's_intrinsic_charge_e": 0.95, "atoms_Å": "Co 0.000 0.000 0.000; C -1.814 -2.320 0.718; C -1.004 -2.898 -0.348; C 0.307 -2.580 -0.149; C 0.429 -1.891 1.119; C -0.833 -1.755 1.654; H -2.689 -2.839 1.099; H -1.407 -3.394 -1.220; H 1.131 -2.820 -0.807; H 1.358 -1.667 1.620; H -1.070 -1.323 2.616; C 0.296 2.801 0.174; C 0.257 2.490 -1.330; C 0.659 1.060 -1.598; C 1.736 0.475 -0.900; C 1.793 0.772 0.480; C 0.748 1.595 0.961; H 0.969 3.642 0.377; H -0.691 3.108 0.525; H -0.744 2.663 -1.728; H 0.924 3.165 -1.879; H 0.454 0.685 -2.596; H 2.356 -0.302 -1.329; H 2.483 0.255 1.135; H 0.627 1.660 2.038; N -1.863 0.194 -0.266; H -2.193 -1.310 0.167; H -2.333 0.687 0.485; H -2.141 0.654 -1.124"}}, "rates": {"method": "Transition-state theory for this one path, with no tunnelling or recrossing, for a free precursor molecule in 100 Pa of the co-reactant. It's capped where the step or its reverse would outrun the collisions of hard spheres 5 Å across. Where the two bind by over about 90 kJ/mol, most of the precursor can be held as their complex, and reacts more slowly than this. No saddle in the product's spin was searched, nor the crossing to it, so the real rate may be higher or lower by powers of ten. It's the forward rate alone, in the high-pressure limit, so a small molecule at a reactor's pressure can be far slower, and a surface far faster. The rates aren't checked against measurements, and an error of 10 kJ/mol changes one 8-fold at 300 °C. The methods share their entropies, whose error can be tenfold too, and isn't in the spread.", "200 °C": {"log10_of_the_rate_per_s": {"ωB97M-V": -19.1, "PBE0-D3(BJ)": -17.3, "r²SCAN-D4": -17.0, "ωB97M(2)": -30.4, "CCSD(T)": -21.1}, "spread_across_methods_in_powers_of_ten": 13.4, "in_ωB97M-V": {"set_by": "the saddle", "ΔH_kJ_per_mol": 196, "log10_of_the_prefactor_of_exp(−ΔH/RT)_per_s": 2.5}}, "300 °C": {"log10_of_the_rate_per_s": {"ωB97M-V": -15.3, "PBE0-D3(BJ)": -13.8, "r²SCAN-D4": -13.6, "ωB97M(2)": -23.4, "CCSD(T)": -16.9}, "spread_across_methods_in_powers_of_ten": 9.8, "in_ωB97M-V": {"set_by": "the saddle", "ΔH_kJ_per_mol": 197, "log10_of_the_prefactor_of_exp(−ΔH/RT)_per_s": 2.7}}, "400 °C": {"log10_of_the_rate_per_s": {"ωB97M-V": -12.6, "PBE0-D3(BJ)": -11.3, "r²SCAN-D4": -11.1, "ωB97M(2)": -19.2, "CCSD(T)": -14.0}, "spread_across_methods_in_powers_of_ten": 8.1, "in_ωB97M-V": {"set_by": "the saddle", "ΔH_kJ_per_mol": 198, "log10_of_the_prefactor_of_exp(−ΔH/RT)_per_s": 2.8}}}, "species": [{"species": "CoCp(chd)", "name": "(1,3-cyclohexadiene)(cyclopentadienyl)cobalt", "formula": "C11H13Co", "spin": "singlet", "spins_tried": ["singlet", "triplet"], "starts_relaxed": {"by the learned potential": 98, "by DFT, until clearly higher": 2}, "in_PBE0-D3(BJ)": {"bonds_to_the_centre": [{"ligand": "Cp", "count": 1, "binds": "by 5 of its 5 possible donor atoms", "distances_Å": {"Co–C": [2.034, 2.034, 2.054, 2.058, 2.098]}, "sum_of_those_bonds'_orders": 1.2, "ligand's_intrinsic_charge_e": -0.44}, {"ligand": "chd", "count": 1, "binds": "by 4 of its 4 possible donor atoms", "distances_Å": {"Co–C": [1.953, 1.953, 2.0, 2.0]}, "sum_of_those_bonds'_orders": 1.81, "ligand's_intrinsic_charge_e": -0.42}], "angles_degrees": {"Cp–Co–chd": [176]}, "centre's_charge_e": {"intrinsic": 0.85, "Bader": 0.66}, "dipole_moment_D": 0.43, "highest_filled_level_eV": -5.69, "orbital_gap_eV": 5.39, "zero_point_energy_kJ_per_mol": 552.2, "entropy_at_298_K_J_per_mol_K": 416, "strongest_harmonic_infrared_bands_[cm⁻¹,km/mol]": [[825, 35], [3009, 28], [3024, 120], [3086, 36], [3147, 40]], "atoms_Å": "Co 0.000 0.000 0.000; C -1.194 -1.406 0.914; C -1.645 -1.124 -0.411; C -0.598 -1.443 -1.303; C 0.502 -1.921 -0.528; C 0.119 -1.922 0.833; H -1.758 -1.243 1.819; H -2.607 -0.716 -0.678; H -0.615 -1.326 -2.375; H 1.463 -2.219 -0.917; H 0.741 -2.208 1.667; C -0.815 2.645 -0.814; C 0.360 2.284 -1.726; C 1.178 1.182 -1.102; C 1.513 1.203 0.278; C 0.425 1.540 1.124; C -0.786 1.788 0.427; H -0.788 3.706 -0.537; H -1.764 2.490 -1.332; H 0.000 1.953 -2.702; H 0.994 3.159 -1.916; H 1.895 0.703 -1.763; H 2.450 0.834 0.675; H 0.489 1.439 2.201; H -1.691 1.809 1.028"}}, {"species": "NH3", "name": "ammonia", "formula": "H3N", "smiles": "N", "spin": "singlet"}, {"species": "Co(NH2)(chd)", "name": "amido(1,3-cyclohexadiene)cobalt", "formula": "C6H10CoN", "spin": "triplet", "⟨S²⟩_in_ωB97M-V": 2.123, "spins_tried": ["singlet", "triplet"], "electronic_energies_of_other_low_spins_over_this_one_kJ_per_mol": {"broken-symmetry singlet (a mixture of spins, with ⟨S²⟩ = 0.41 in ωB97M-V)": {"ωB97M-V": 37.2, "PBE0-D3(BJ)": 34.4, "r²SCAN-D4": 7.5, "ωB97M(2)": -64.2}}, "starts_relaxed": {"by the learned potential": 98, "by DFT, until clearly higher": 2}, "in_PBE0-D3(BJ)": {"bonds_to_the_centre": [{"ligand": "NH2", "count": 1, "distances_Å": {"Co–N": 1.817}, "bond_order": 0.69, "relaxed_force_constant_N_per_m": 298, "ligand's_intrinsic_charge_e": -0.56}, {"ligand": "chd", "count": 1, "binds": "by 4 of its 4 possible donor atoms", "distances_Å": {"Co–C": [2.036, 2.105, 2.107, 2.205]}, "sum_of_those_bonds'_orders": 1.17, "ligand's_intrinsic_charge_e": -0.44}], "angles_degrees": {"N–Co–chd": [155]}, "centre's_charge_e": {"intrinsic": 1.0, "Bader": 0.88}, "centre's_intrinsic_spin_population": 2.14, "dipole_moment_D": 1.57, "highest_filled_level_eV": -5.46, "orbital_gap_eV": 4.03, "zero_point_energy_kJ_per_mol": 390.9, "entropy_at_298_K_J_per_mol_K": 399, "strongest_harmonic_infrared_bands_[cm⁻¹,km/mol]": [[361, 91], [665, 61], [761, 42], [918, 20], [3029, 66]], "atoms_Å": "Co 0.000 0.000 0.000; N 0.383 -1.649 -0.659; H 1.065 -2.267 -0.243; H 0.267 -1.909 -1.627; C 1.210 2.258 -1.214; C 0.071 1.771 -2.130; C -1.141 1.301 -1.367; C -1.356 1.613 -0.040; C -0.223 1.856 0.807; C 1.042 1.816 0.220; H 2.174 1.923 -1.599; H 1.241 3.354 -1.224; H 0.421 0.964 -2.780; H -0.229 2.582 -2.804; H -1.973 0.928 -1.953; H -2.334 1.469 0.404; H -0.350 1.917 1.881; H 1.913 1.885 0.861"}}, {"species": "CpH", "name": "cyclopentadiene", "formula": "C5H6", "smiles": "C1=CCC=C1", "spin": "singlet"}], "notes_on_the_results": {"doubts": ["ωB97M-V's reaction energy is 76 kJ/mol below CCSD(T)'s 250 (both electronic), so the main value is unsure.", "The reaction energy by ωB97M(2) lies 160 kJ/mol outside the range of ωB97M-V, PBE0-D3(BJ) and r²SCAN-D4. Either side may be wrong, as where one determinant describes a species badly.", "The barrier by ωB97M(2) lies 85 kJ/mol outside the range of ωB97M-V, PBE0-D3(BJ) and r²SCAN-D4. Either side may be wrong, as where one determinant describes a species badly.", "The methods disagree on the spin of Co(NH2)(chd): the broken-symmetry singlet (a mixture of spins, with ⟨S²⟩ = 0.41 in ωB97M-V) is lower in ωB97M(2). Every value is for the triplet.", "In ωB97M-V, the saddle is a mixture of spins (⟨S²⟩ is 0.43, against 0.00 for a pure singlet), and its energy isn't corrected for that.", "CCSD(T) is unsure for CoCp(chd), whose T1 diagnostic is 0.042.", "CCSD(T) is unsure for the saddle, whose T1 diagnostic is 0.047."]}, "run_times": ["search over shapes, conformers and spins, with the learned potential OrbMol-v2, 4 runs (4 to 25 atoms): 11 to 353 s each on 4 vCPUs (AMD EPYC, Intel Xeon).", "PBE0-D3(BJ) relaxations and vibrations, in the DFT code (25 atoms): 305 s on 16 vCPUs (AMD EPYC).", "single points in four functionals, with PBE0's charges and bond orders, in the DFT code, 2 runs (25 to 29 atoms): 470 to 520 s each on 16 vCPUs (AMD EPYC).", "PBE0-D3(BJ) relaxations and vibrations, in the DFT code, 2 runs (4 to 11 atoms): 7 to 23 s each on 4 vCPUs (AMD EPYC).", "single points in four functionals, with PBE0's charges and bond orders, in the DFT code, 2 runs (4 to 11 atoms): 15 to 40 s each on 4 vCPUs (AMD EPYC).", "PBE0-D3(BJ) relaxations and vibrations, in the DFT code (18 atoms): 788 s on 8 vCPUs (AMD EPYC).", "single points in four functionals, with PBE0's charges and bond orders, in the DFT code, 2 runs (18 atoms): 282 to 386 s each on 8 vCPUs (AMD EPYC).", "CCSD(T) in a triple-zeta basis, and MP2 in a quadruple-zeta one, in the DFT code, 2 runs (25 to 29 atoms): 48 to 139 s each on one H200.", "CCSD(T) in a triple-zeta basis, and MP2 in a quadruple-zeta one, in the DFT code (4 atoms): 3 s on 4 vCPUs (AMD EPYC).", "CCSD(T) in a triple-zeta basis, and MP2 in a quadruple-zeta one, in the DFT code, in which at least one calculation stopped for want of memory (18 atoms): 377 s on 16 vCPUs (AMD EPYC).", "CCSD(T) in a triple-zeta basis, and MP2 in a quadruple-zeta one, in the DFT code (18 atoms): 2,193 s on 32 vCPUs (AMD EPYC).", "CCSD(T) in a triple-zeta basis, and MP2 in a quadruple-zeta one, in the DFT code (11 atoms): 24 s on 8 vCPUs (AMD EPYC).", "search for the saddle point, with the learned potential OrbMol-v2 (29 atoms): 721 s on 4 vCPUs (AMD EPYC).", "PBE0-D3(BJ) saddle search and vibrations, in the DFT code (29 atoms): 574 s on 16 vCPUs (AMD EPYC)."]}